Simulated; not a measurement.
{"formula": "NpSbTe", "space_group": "P4/nmm", "property": "altermagnetism and spin splitting", "method": {"name": "r²SCAN+rVV10", "program": "dft", "known_error": "Its classing of a given order agreed with a second analysis for all 137 antiferromagnets in our tests, so it is as sure as the calculated order and structure."}, "notes": ["These values belong to the calculated collinear order, which may well not be the real one, and another order would have others.", "In the calculated order, spins are opposed in half of the Np–Np pairs at 4.32 Å and in half at 5.19 Å. The real crystal's pattern can be another.", "The values leave out spin–orbit coupling.", "The remaining notes are on the crystal's structure and ground state.", "A partly filled 5f shell has several states in r²SCAN, and a calculation can end in one that is up to 0.1 eV per atom above the lowest, with another gap and another ranking of the magnetic orders. In our tests, r²SCAN's volumes for metals with moments on uranium, plutonium or americium ran from 6% too small to 15% too large.", "The moments on neptunium are the spins alone, without the orbital moment, which opposes the spin and is usually as large or larger. The real moments on neptunium, and their order, may be quite different, and in many such metals they vanish.", "DFT can miss strong correlation in the 5f bands of neptunium, so the real states at the Fermi level may be quite different.", "r²SCAN+rVV10 can give a metal moments that are too large, or that the real one lacks, and can choose the wrong order."], "caution": "The crystal's structure or ground state is in some doubt; see the notes after the results.", "structure": {"origin_choice": 2, "cell": {"a": 4.325, "c": 9.305}, "sites": [["Np", "2c", 0.25, 0.25, 0.2749], ["Sb", "2a", 0.75, 0.25, 0], ["Te", "2c", 0.25, 0.25, 0.6283]], "relaxed_in": "r²SCAN+rVV10", "starting_structure": "a calculated one from the Materials Project"}, "values": {"is_altermagnet": false, "largest_spin_moment_within_a_sphere_μB": 3.8}, "ground_state": {"method": "r²SCAN+rVV10", "program": "dft", "energy_above_hull_meV_per_atom": 0, "magnetic_order": "antiferromagnetic"}, "notes_on_the_results": {"notes": ["It isn't an altermagnet, since a translation takes one spin's atoms to the other's, which makes the two spins' bands the same at every k-point. None of the orders that were searched is one.", "The remaining notes are on the crystal's structure and ground state.", "In its magnetic order, a distortion strains the crystal by up to 0.7% and shifts atoms by up to 0.04 Å, which is averaged out in the structure that is given.", "The ground state's bands, in r²SCAN+rVV10, touch or overlap only slightly, and that functional can close a real gap.", "Spin–orbit coupling takes the ground state's density of states at the Fermi level from 0.15 to 0.19 per eV per atom."]}}